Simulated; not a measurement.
{"formula": "ThGeTe", "space_group": "I4/mmm", "property": "Seebeck coefficient against doping and temperature", "of": {"carriers": "holes"}, "method": {"name": "Boltzmann equation at a constant relaxation time, on r²SCAN's bands with spin–orbit coupling and without rVV10", "program": "The DFT code and BoltzTraP2 26.3.1", "known_error": "In our tests on six undoped semimetals at 300 K, it had the wrong sign in four, and missed the measured coefficients by 9 to 177 μV/K. In later tests with the DFT code on ScAs and WSi₂, whose bands overlap by over 1 eV, it had the right signs, and missed their small coefficients by up to 7 μV/K. Our only test on a doped crystal whose bands overlap by over 0.1 eV in r²SCAN was Cu₃SbSe₄, which is really a semiconductor, and there it missed measured coefficients by up to 340 μV/K."}, "notes": ["BoltzTraP2 interpolated the bands from 663 k-points that symmetry leaves distinct, and misses further points near the edges by about 9 meV.", "Each mass is that of one parabolic band with as many holes and the same conductivity or Seebeck coefficient. Those are of the holes alone, and count the undoped crystal's own among them.", "The values without an axis are for grains of all orientations side by side.", "While one sign of carrier conducts, the coefficient depends on how the relaxation time changes with energy, and not on its length. The second set of values has scattering in proportion to the density of states, which in doped crystals missed measurements by more, nearly always falling short, and sometimes had the wrong sign. Among undoped semimetals it had the measured sign in CoSi, NbP, NbAs, TaAs and ScAs, but on r²SCAN's bands not in Fe₂VAl.", "Doping only moves the Fermi level in the static crystal's bands, which is crude at 10²¹ per cm³. Phonon drag and polarons are left out, and whether the crystal can be so doped or so heated isn't calculated.", "The remaining notes are on the crystal's structure and ground state.", "A real form can lie above another if it is made at high pressure or temperature. DFT can also misrank two forms, as r²SCAN puts rutile above anatase, and hcp Co above bcc."], "caution": "Some of these results are doubtful; see the notes after them.", "values": {"net_doping_per_cm3": [1e+18, 1e+19, 1e+20, 1e+21], "seebeck_coefficient_microvolt_per_K": {"300 K": [-19, -18, -8, 33], "600 K": [-19, -18, -10, 43], "900 K": [-12, -12, -6, 35]}, "seebeck_coefficient_with_scattering_by_density_of_states_microvolt_per_K": {"300 K": [-8, -7, 6, 16], "600 K": [0, 0, 7, 28], "900 K": [-1, -1, 3, 24]}, "seebeck_coefficient_by_axis_microvolt_per_K": {"a": {"300 K": [-25, -24, -13, 35], "600 K": [-26, -25, -16, 44], "900 K": [-19, -18, -13, 33]}, "c": {"300 K": [20, 20, 20, 19], "600 K": [35, 35, 36, 33], "900 K": [49, 49, 49, 44]}}, "conductivity_over_relaxation_time_1e18_per_ohm_m_s": {"300 K": [140, 140, 140, 220], "600 K": [180, 180, 180, 220], "900 K": [210, 210, 210, 240]}, "conductivity_over_relaxation_time_by_axis_1e18_per_ohm_m_s": {"a": {"300 K": [180, 180, 180, 280], "600 K": [240, 240, 230, 290], "900 K": [290, 280, 280, 310]}, "c": {"300 K": [57, 58, 59, 85], "600 K": [60, 61, 62, 84], "900 K": [63, 63, 65, 84]}}, "undoped_seebeck_coefficient_microvolt_per_K": {"300 K": -19, "600 K": -19, "900 K": -12}, "undoped_seebeck_coefficient_with_scattering_by_density_of_states_microvolt_per_K": {"300 K": -8, "600 K": 0, "900 K": -1}, "undoped_seebeck_coefficient_by_axis_microvolt_per_K": {"a": {"300 K": -25, "600 K": -26, "900 K": -19}, "c": {"300 K": 20, "600 K": 35, "900 K": 49}}, "undoped_conductivity_over_relaxation_time_1e18_per_ohm_m_s": {"300 K": 140, "600 K": 180, "900 K": 210}, "undoped_conductivity_over_relaxation_time_by_axis_1e18_per_ohm_m_s": {"a": {"300 K": 180, "600 K": 240, "900 K": 290}, "c": {"300 K": 57, "600 K": 60, "900 K": 63}}, "undoped_carriers_of_each_sign_per_cm3": {"300 K": 3.7e+20, "600 K": 4.6e+20, "900 K": 5.7e+20}, "fermi_level_below_the_valence_band_top_eV": {"300 K": [0.34, 0.34, 0.35, 0.48], "600 K": [0.34, 0.34, 0.36, 0.47], "900 K": [0.35, 0.35, 0.36, 0.47]}, "conductivity_mass_in_electron_masses": {"300 K": [0.18, 0.18, 0.17, 0.14], "600 K": [0.16, 0.16, 0.16, 0.15], "900 K": [0.16, 0.16, 0.16, 0.17]}, "seebeck_mass_in_electron_masses": {"300 K": [2.1, 2.1, 2.0, 1.3], "600 K": [1.6, 1.6, 1.6, 1.2], "900 K": [1.3, 1.3, 1.3, 1.1]}, "highest_power_factor_over_relaxation_time_1e10_W_per_m_K2_s": {"300 K": 24, "600 K": 41, "900 K": 28}, "doping_at_that_power_factor_per_cm3": {"300 K": 9e+20, "600 K": 1e+21, "900 K": 1e+21}, "seebeck_coefficient_at_that_power_factor_microvolt_per_K": {"300 K": 34, "600 K": 43, "900 K": 35}, "overlap_of_these_bands_eV": 0.56}, "structure": {"cell": {"a": 4.217, "c": 18.27}, "sites": [["Th", "4e", 0, 0, 0.1227], ["Ge", "4c", 0, 0.5, 0], ["Te", "4e", 0, 0, 0.3111]], "relaxed_in": "r²SCAN+rVV10", "starting_structure": "a calculated one from the Materials Project"}, "ground_state": {"method": "r²SCAN+rVV10", "program": "dft", "energy_above_hull_meV_per_atom": 9, "magnetic_order": "none"}, "notes_on_the_results": {"notes": ["The undoped crystal's own electrons and holes change the coefficient by 10 μV/K or more up to 10²⁰ per cm³ at 300 K, up to 10²¹ at 600 K and up to 10²¹ at 900 K, and the second set's often at heavier doping and lower temperature too. Those values, of which some even have their sign reversed, hang on the overlap, and on giving electrons and holes the same relaxation time. r²SCAN can close a real gap. HSE06 gives these bands no gap.", "The bands have an overlap of 0.56 eV, against an overlap of 0.55 eV without spin–orbit coupling. A narrow gap or an overlap can change much with the method, and these results with it. r²SCAN puts empty f bands too low and filled ones too high, so these results would be unreliable if the narrow f bands of Th lay near a band edge, which this calculation doesn't tell.", "Within 0.3 eV of their top, the valence bands have maxima at a point near k = (0.06, 0.05, 0.01) (4 valleys). Here k is in the reciprocal axes of the conventional cell. Valleys with a barrier of under 15 meV between them count as one.", "If the real crystal has a gap, even HSE06 may leave it too narrow or closed, since the structure was relaxed without one, which can move the bonds that set it.", "The undoped values hang on the overlap, and the coefficient above all on the assumption that electrons and holes have the same relaxation time.", "The highest power factor is sought among the dopings of 10¹⁷ to 10²¹ per cm³ that give the coefficient the carriers' own sign, and leave the Fermi level within 0.5 eV of the overlap. At 600 and 900 K it is still rising at one of those limits. At 300, 600 and 900 K its coefficient is under 100 μV/K in size, so the carriers' own conduction of heat would leave a poor thermoelectric.", "The remaining notes are on the crystal's structure and ground state.", "The crystal lies 9 meV per atom above another structure of this formula, one from our own calculations in space group Imm2."]}, "run_times": {"this_property": ["r²SCAN single point, 2 runs (6 atoms): 7 s (64 k-points) and 23 s (576 k-points) on 4 vCPUs (Intel Xeon).", "r²SCAN single point with band energies, 3 runs (6 atoms, 400 k-points): from 17 s (bands at 10 k-points) to 33 s (bands at 157 k-points) on 4 vCPUs (Intel Xeon), summing to 68 s.", "r²SCAN single point with band energies (6 atoms, 400 k-points, bands at 388 k-points): 12 s on 16 vCPUs (AMD EPYC).", "r²SCAN+SOC single point with band energies, 4 runs (6 atoms, 400 k-points): from 16 s (bands at 30 k-points) to 38 s (bands at 257 k-points) on 16 vCPUs (AMD EPYC), summing to 1.8 min.", "BoltzTraP2, band interpolation and Boltzmann transport (6 atoms, 8 bands, 663 irreducible k-points): 16 s on 4 vCPUs (Intel Xeon).", "BoltzTraP2, band interpolation and search for valleys (6 atoms, 8 bands, 663 irreducible k-points): 13 s on 4 vCPUs (Intel Xeon).", "Together these used 40 vCPU-minutes."]}}